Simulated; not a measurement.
{"film": "amorphous In–Ga–Zn oxide (In:Ga:Zn = 1:3:6)", "defect": "one added H", "method": "Plane-wave PAW DFT in VASP 6.6.1, with the potentials In_d, Ga_d_GW, Zn, O and H, at 450 eV, in a periodic amorphous cell of about 72 metal atoms, made self-consistent at the one k-point (¼, ¼, ¼). Each run begins with a rough one in PBEsol, which in a charged cell gives a BRMIX warning, as it starts from neutral atoms. Every run is a single point at a structure that r²SCAN relaxed in our DFT code, in a cell that a learned potential had quenched. A defect's structure is a minimum from a search about one site. It needn't be the lowest there, nor its charge the stable one. The cell has one defect for about 100 O, and a uniform background cancels any charge. Its O are matched to the perfect film's by the least movement, which also names any vacant site, and a distance from the defect is from the nearest of that site and its H. r²SCAN and LAK are meta-GGAs, and HSE06 is a screened hybrid. A quadrupole coupling, as NMR sees it, is C_Q = eQV_zz/h, where V_zz is the largest principal value in size of the electric field gradient at the nucleus, with the atoms at rest and no spin. η is that tensor's asymmetry, from 0 to 1, and near 1 the sign of C_Q means little. Q is 2.85783 for ²H, −25.58 for ¹⁷O, 772 for ¹¹⁵In, 107 for ⁷¹Ga and 122 for ⁶⁷Zn, in mb (Pyykkö, Mol. Phys. 116, 1328, 2018), the last good to 8%. The cores are frozen, so their polarisation is left out. The atoms described are any H, any hydroxyl's O, the nearest metal to any H on metal and, where electrons are trapped, the nearby metal or pair of metals whose spheres gain most s electrons in r²SCAN. Beside an H, those must also match the metals that hold the electrons in our DFT code. If that leaves no O or no metal, the most changed one is added, which is that within 4 Å whose 1s level the defect moves most, up or down. In, Ga and Zn count as bonded to O within 2.65, 2.35 and 2.5 Å, and to H within 2.45, 2.2 and 2.25, and H to O within 1.3.", "film's_making": "The film is modelled by 8 cubic, periodic and stoichiometric cells of 154 atoms, with no surface and no hydrogen of their own. A learned potential cooled each from a melt, at 10 K/ps from 1,900 to 700 K, at no pressure. r²SCAN relaxed the cells to zero pressure, though a cube keeps a shear stress of about 1 GPa, and aged them: it put a vacancy (neutral, and +2) or a proton at each O, or a hydride beside each metal atom, relaxed, undid that and relaxed again, and kept any form that was over 0.04 eV lower with no O–O or metal–metal bond. A wider search can still find lower ones. A sputtered or ALD film isn't made so, and its structure may differ.", "known_errors": "Against PySCF's r²SCAN with all electrons in 11 small molecules, the gradients at In, Ga and Zn were on average 10 to 12% too small with the usual potentials, and 2 to 4% with semicore ones, which free the next s and p shells. With either they were about 4% too small at O, and 3% too large at H. In four cells of amorphous InGaZnO₄, semicore potentials raised In's by 10%, Ga's by 9% and Zn's by 4%. No value here is corrected for that. In five defects' cells with the usual potentials, a cutoff of 600 eV or four k-points moved an element's in r²SCAN by under 1% on average. No larger cell was tried, and no second code has repeated a film.", "lab_check": "Against seven measured couplings of Zn, Ga and O in crystalline oxides and hydroxides, r²SCAN's median miss was 20%, which misses our bar of 15%, LAK's 20% and HSE06's 18%. r²SCAN's were 20 to 26% too small at three Ga, 43% at the one Zn, and up to 17% too large at three O. With semicore potentials, which we tried afterwards, its median miss was 18%. We found none at In or H, or in a film.", "series": "Quadrupole couplings: added H atoms in amorphous In–Ga–Zn oxide (In:Ga:Zn = 1:3:6)", "cell": {"name": "cell 3, site 127", "atoms_with_no_defect": "In7 Ga21 Zn42 O84", "side_Å": 12.53, "film's_density_g/cm³": 5.44}, "charge": "−1", "hydrogen_is": "a hydroxyl", "atoms_within_4_Å_of_the_defect_or_described_below,_by_their_numbers_in_this_cell,_xyz_in_Å": "H 154: 0.00 0.00 0.00; O 147: 0.51 -0.30 -0.76; O 129: -1.56 -0.97 1.44; Zn 61: 2.31 0.34 -0.45; Ga 19: -0.71 -0.97 -2.10; O 127: 0.81 1.60 1.84; O 149: -2.22 -0.02 -1.37; Zn 48: -2.56 0.45 0.44; Ga 9: -1.16 -2.61 0.54; O 141: 0.62 -2.99 0.89; O 137: 2.90 -0.57 1.23; Zn 43: 1.75 -1.92 1.92; O 136: -1.48 -2.58 -1.26; Zn 28: -0.78 -0.66 3.26; O 90: -2.27 2.29 1.16; Zn 65: 1.60 2.97 0.73; Zn 53: -0.88 2.29 2.53; O 100: -0.71 0.42 -3.46; Zn 55: -2.29 1.49 -2.45; O 93: 2.94 2.19 -0.49; O 123: 0.51 -2.07 -3.11; O 107: 3.42 -0.72 -1.71; O 151: 1.01 -1.04 3.62; In 2: 2.43 0.91 2.93; O 87: 0.21 3.96 -0.32; In 0: -5.08 0.02 -0.04", "about_this_form": ["In r²SCAN this form's highest filled level lies over the conduction edge or within 0.3 eV of it, so in a larger cell the band may take its electrons.", "Its H is bonded as at charge +1, and metals nearby trap the two further electrons. Except in Ga-rich films with no In, such forms nearly always lie over their site's form at +1 in HSE06, even with the Fermi level at the conduction edge."], "nuclei": [{"nucleus": "²H of atom 154", "is": "a hydroxyl's H", "neighbours_(and_how_many_O_each_metal_has)": "nearest O at 0.966 and 2.34 Å; its O has Ga at 1.93 Å (5 O), Zn at 1.93 Å (4 O)", "C_Q_MHz": {"r²SCAN": 0.296, "LAK": 0.296, "HSE06": 0.298}, "η": {"r²SCAN": 0.08, "LAK": 0.08, "HSE06": 0.08}}, {"nucleus": "¹⁷O of atom 147", "is": "a hydroxyl's O", "neighbours_(and_how_many_O_each_metal_has)": "Ga at 1.93 Å (5 O), Zn at 1.93 Å (4 O); H at 0.966 Å", "from_the_defect_Å": 0.97, "in_the_perfect_film": "Ga at 1.85 Å (4 O), Zn at 1.89 Å (4 O), Zn at 1.94 Å (4 O)", "moved_from_there_Å": 0.53, "in_the_perfect_film_in_r²SCAN": {"C_Q_MHz": 5.81, "η": 0.16}, "C_Q_MHz": {"r²SCAN": 7.43, "LAK": 7.2, "HSE06": 7.58}, "η": {"r²SCAN": 0.84, "LAK": 0.95, "HSE06": 0.81}}, {"nucleus": "¹¹⁵In of atom 0", "is": "a metal with a share of the trapped electrons", "neighbours": "O at 2.16, 2.18, 2.24 and 2.43 Å; nearest metal Zn at 2.60 Å", "from_the_defect_Å": 5.08, "in_the_perfect_film": "O at 2.05, 2.09, 2.10, 2.13 and 2.19 Å; nearest metal Zn at 2.86 Å", "moved_from_there_Å": 0.27, "s_electrons_gained_in_r²SCAN": 0.19, "in_the_perfect_film_in_r²SCAN": {"C_Q_MHz": -137, "η": 0.88}, "C_Q_MHz": {"r²SCAN": -393, "LAK": -407, "HSE06": -420}, "η": {"r²SCAN": 0.07, "LAK": 0.07, "HSE06": 0.07}}, {"nucleus": "⁶⁷Zn of atom 48", "is": "a metal with a share of the trapped electrons", "neighbours": "O at 1.90, 2.00 and 2.01 Å; nearest metal In at 2.60 Å", "from_the_defect_Å": 2.64, "in_the_perfect_film": "O at 1.94, 1.99, 2.01 and 2.02 Å; nearest metal Zn at 2.94 Å", "moved_from_there_Å": 1.19, "s_electrons_gained_in_r²SCAN": 0.07, "in_the_perfect_film_in_r²SCAN": {"C_Q_MHz": -17.4, "η": 0.54}, "C_Q_MHz": {"r²SCAN": -15.6, "LAK": -15.3, "HSE06": -16.0}, "η": {"r²SCAN": 0.48, "LAK": 0.41, "HSE06": 0.36}}], "other_atoms_within_4_Å": {"columns": "the atom (and its neighbours), its distance from the defect in Å, C_Q in MHz in the perfect film in r²SCAN, the same here in r²SCAN, LAK and HSE06, and η here in r²SCAN", "rows": ["O 129 (GaZn3) 2.34 -2.24 -2.24 -2.17 -2.33 0.81", "Zn 61 (4 O) 2.38 -19.4 -10.9 -11.0 -11.2 0.58", "Ga 19 (5 O, was 4 O) 2.42 18.0 19.7 20.0 20.6 0.53", "O 127 (InZn2) 2.57 3.38 3.71 3.43 3.87 0.83", "O 149 (GaZn2, was InZn3) 2.60 -3.32 3.48 3.16 3.65 0.91", "Ga 9 (4 O) 2.91 7.4 10.9 10.8 11.4 0.43", "O 141 (GaZn2) 3.18 5.62 5.25 4.83 5.41 0.32", "O 137 (In2Zn2) 3.20 -2.70 2.61 2.38 2.80 0.83", "Zn 43 (4 O) 3.23 24.4 28.3 28.7 28.7 0.60", "O 136 (Ga2Zn) 3.23 5.64 6.11 5.75 6.31 0.33", "Zn 28 (4 O) 3.42 19.5 -19.3 -19.5 -19.9 0.91", "O 90 (InZn3) 3.43 -2.09 1.96 1.74 2.06 0.40", "Zn 65 (4 O) 3.46 15.8 14.2 14.6 14.5 0.22", "Zn 53 (4 O) 3.52 13.0 12.1 12.4 12.4 0.57", "O 100 (GaZn3) 3.55 -3.30 -3.20 -2.95 -3.34 0.72", "Zn 55 (4 O) 3.67 21.4 34.4 35.0 35.0 0.61", "O 93 (Ga2Zn2) 3.70 -1.95 -2.50 -2.38 -2.62 0.92", "O 123 (GaZn2) 3.78 5.25 6.01 5.59 6.18 0.20", "O 107 (InZn3) 3.89 1.91 -1.77 -1.76 -1.82 0.84", "O 151 (InGaZn2) 3.90 -2.11 -2.42 -2.34 -2.51 0.41", "In 2 (6 O, was 5 O) 3.91 -374 -365 -364 -387 0.50", "O 87 (InZn3) 3.98 -1.80 -1.86 -1.70 -2.05 0.85"]}, "run_times": ["r²SCAN ground state, with core levels and field gradients, in VASP, 2 runs (154 to 155 atoms): 341 to 355 s each on 16 vCPUs (AMD EPYC).", "LAK ground state, with core levels and field gradients, in VASP (155 atoms): 664 s on 16 vCPUs (AMD EPYC).", "HSE06 ground state, with core levels and field gradients, in VASP (155 atoms): 1,780 s on 16 vCPUs (Intel Xeon)."]}